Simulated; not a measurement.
{"formula": "Na2Ga2GeS6", "space_group": "Fdd2", "property": "the gap in a hybrid whose exact exchange follows the crystal's screening at every distance", "method": {"name": "a range-separated dielectric-dependent hybrid, starting from the crystal as relaxed in r²SCAN", "program": "dft", "run_in": "DD-RSH-CAM with spin–orbit coupling", "in_general": "DD-RSH-CAM (Chen et al., 2018, Phys. Rev. Materials 2, 073803) has full exact exchange at short range, and at long range a share 1/ε∞, by r²SCAN. Elements beyond Ni bring spin–orbit coupling, except beside some lanthanides. Zero-point motion is omitted. On 37 semiconductors without O or Cu, at measured cells, its mean error was 0.16 eV, and plain HSE06's 0.22. Many oxides' gaps are 0.5 to 1 eV too wide. The DFT code gives the permittivity, the screening and the levels. Our own scripts fit the range, and find the band edges, taking levels between the k-mesh's points from a like hybrid of shorter range."}, "notes": ["The DFT code calculated the crystal as relaxed in r²SCAN, with no atom moved, and made its orbitals self-consistent in the dielectric-dependent hybrid DD-RSH-CAM. Here its share of exact exchange falls from 100% at short range to 23.4% at long range, and the rest is PBE's. The share is half way down when two electrons are 0.40 Å apart."], "structure": {"cell": {"a": 12.588, "b": 22.667, "c": 7.322}, "sites": [["Na", "16b", 0.0834, 0.2049, 0], ["Ga", "16b", 0.1092, 0.1171, 0.538], ["Ge", "8a", 0, 0, 0.2536], ["S", "16b", 0.0502, 0.4251, 0.5806], ["S", "16b", 0.0643, 0.3612, 0.0689], ["S", "16b", 0.1109, 0.2735, 0.6763]], "relaxed_in": "r²SCAN", "starting_structure": "a measured one from the Crystallography Open Database"}, "values": {"band_gap_by_DD-RSH-CAM_in_eV": 4.84, "excess_of_the_least_direct_gap_over_the_band_gap_by_DD-RSH-CAM_in_eV": 0, "electronic_permittivity_by_r²SCAN": 4.27, "inverse_range_of_the_screening_in_Å⁻¹": 1.18}, "notes_on_the_results": {"notes": ["The share at long range is the inverse of the electronic permittivity, which by perturbation theory in r²SCAN is 4.27, the mean of the principal values 3.98, 4.36 and 4.48.", "The inverse range, μ = 1.18 Å⁻¹, is fitted to the screening, as calculated at 1168 wavevectors in the random-phase approximation on r²SCAN's bands.", "Band gap in DD-RSH-CAM, with spin–orbit coupling: 4.84 eV, direct, at Γ. Without the coupling the band gap is 4.85 eV."]}, "run_times": {"this_calculation": ["r²SCAN DFPT permittivity and Born charges with their ground state (22 atoms, 21 k-points, further k-points of its own for the field's response): 15 s on 16 vCPUs (AMD EPYC).", "RPA@r²SCAN dielectric matrix at one q-point with its ground state (22 atoms, 3 k-points, 2,179 empty bands, 100 eV screening cutoff): 3.4 min on 16 vCPUs (AMD EPYC).", "DD-RSH-CAM single point (22 atoms, 15 k-points): 73 s on 16 vCPUs (AMD EPYC).", "DD-RSH-CAM's screened stand-in single point with band energies (22 atoms, 15 k-points, bands at 5 k-points): 2.4 min on 16 vCPUs (AMD EPYC).", "r²SCAN+SOC single point with band energies (22 atoms, 15 k-points, with a search for the band edges over many further k-points): 42 s on 16 vCPUs (Intel Xeon).", "DD-RSH-CAM+SOC single point (22 atoms, 15 k-points): 5.6 min on 32 vCPUs (AMD EPYC).", "Together these used 5.1 vCPU-hours."]}}